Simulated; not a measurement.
{"formula": "DyRuAsO", "space_group": "P4/nmm", "property": "Mössbauer parameters", "of": {"nucleus": "99Ru"}, "method": {"name": "r²SCAN", "program": "our DFT code", "known_error": "In our tests its isomer shifts missed 11 measured ones by 0.06 mm/s on average, of a range of 1.9."}, "notes": ["The parameters are for atoms at rest. Velocities are for the γ ray of 89.4 keV. The coupling is eQVzz, for the excited level's tabulated quadrupole moment Q of +231 mb (Stone, IAEA, INDC(NDS)-0833, 2021).", "The isomer shift is against Ru metal, from the density at the nucleus by a straight line that is fitted to the measured shifts of 11 sites. Four of those are complex ions, which we calculated in salts of our own choice. We haven't compared this nucleus's calculated couplings with measured ones. Any hyperfine field from the 4f moments of Dy is left out.", "The remaining notes are on the crystal's structure and ground state.", "Dy is calculated as trivalent, with its 4f electrons held in the core, so their moment and levels are left out. Its PAW file is pslibrary's, regenerated with an added f projector that was set by agreement with VASP."], "structure": {"origin_choice": 2, "cell": {"a": 4.015, "c": 8.055}, "sites": [["Dy", "2c", 0.25, 0.25, 0.3708], ["Ru", "2a", 0.75, 0.25, 0], ["As", "2c", 0.25, 0.25, 0.8343], ["O", "2b", 0.75, 0.25, 0.5]], "relaxed_in": "r²SCAN", "starting_structure": "a measured one from the Crystallography Open Database"}, "values": {"sites": {"Ru": {"isomer_shift_mm_per_s": -0.47, "quadrupole_coupling_mm_per_s": 0.38, "Vzz_1e21_V_per_m2": 4.9, "asymmetry": 0, "Vzz_axis": "along c"}}}, "ground_state": {"method": "r²SCAN", "program": "our DFT code", "energy_above_hull_meV_per_atom": 0, "magnetic_order_without_4f_moments": "none"}, "notes_on_the_results": {"notes": ["By Löwdin's projections, Ru's d orbitals hold 7.52 electrons, and dxy + dx²−y² − (dxz + dyz)/2 − dz² is −0.22, with z along the axis of Vzz. These counts move charge from anions to cations, so they compare only between sites with like neighbours, and to about 0.03 electron. A positive imbalance makes Vzz more positive, but uneven p orbitals, which aren't counted, often outweigh it."]}, "run_times": {"this_property": ["Our DFT code, r²SCAN single point with electric field gradients (8 atoms, 2,800 k-points): 13 s on 16 vCPUs (AMD EPYC).", "Our DFT code, r²SCAN single point with electric field gradients (8 atoms, 1,440 k-points): 28 s on 4 vCPUs (AMD EPYC).", "Our DFT code, r²SCAN single point (8 atoms, 648 k-points): 20 s on 4 vCPUs (AMD EPYC).", "Together these used 6.7 vCPU-minutes."]}}